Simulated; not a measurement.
{"material": "amorphous Ti₈₈Si₁₂ oxide", "nominal_atomic_percent": {"O": 66.67, "Si": 4.0, "Ti": 29.33}, "how_its_cells_were_made": "The learned potential PET-MAD-S 1.6 cooled 6 melts of about 99 atoms (starting temperature 2900 to 3300 K) at 63 to 72 K/ps, with its pressure corrected to DFT's, to 45% of their starting temperature, and then to 300 K in a few ps. VASP, in r²SCAN+rVV10 without spin, then relaxed each glass's atoms and volume at 0 K. Springs kept the hot anions from pairing. So fast a quench leaves more disorder than a real glass has, and the composition may really crystallise or unmix.", "cell": "Number 2 of 6. One cell's values scatter about the glass's.", "atoms_in_the_cell": {"O": 66, "Si": 4, "Ti": 29}, "structure": {"method": "A learned potential's quench, last relaxed in r²SCAN+rVV10 by our DFT code.", "cubic_cell_side_angstrom": 10.268, "positions_angstrom": {"O": [[0.05, 9.62, 10.02], [5.62, 8.98, 5.2], [4.5, 8.82, 7.92], [1.31, 5.74, 0.27], [2.07, 2.35, 3.39], [9.58, 4.17, 3.1], [5.53, 9.77, 0.29], [6.29, 6.48, 9.99], [2.28, 0.69, 7.52], [4.29, 1.93, 1.92], [2.22, 5.4, 5.35], [10.05, 5.63, 6.13], [4.86, 3.73, 8.64], [4.22, 7.22, 1.37], [9.05, 1.37, 3.74], [3.03, 0.14, 5.07], [4.11, 9.96, 2.95], [0.19, 3.13, 5.12], [9.46, 0.95, 8.0], [0.03, 1.26, 1.65], [5.3, 1.56, 4.66], [7.87, 8.46, 9.95], [4.39, 6.08, 6.95], [2.74, 7.74, 3.56], [0.16, 3.35, 7.55], [0.79, 9.79, 3.47], [1.27, 1.68, 9.63], [8.92, 9.01, 2.28], [6.57, 2.91, 0.57], [3.64, 6.14, 9.37], [9.2, 3.01, 10.26], [9.25, 6.37, 8.64], [2.86, 8.09, 6.0], [0.43, 8.23, 5.53], [8.8, 8.52, 7.45], [1.03, 8.9, 7.83], [10.13, 6.67, 3.59], [7.83, 0.56, 5.62], [2.25, 10.06, 1.03], [2.95, 3.28, 6.33], [6.67, 7.82, 2.09], [8.23, 8.49, 4.68], [7.94, 0.69, 0.06], [6.93, 9.99, 7.95], [6.93, 3.13, 3.27], [7.01, 5.17, 7.65], [1.03, 7.7, 1.56], [3.73, 0.91, 9.54], [4.96, 1.51, 7.4], [4.14, 3.77, 3.51], [5.98, 5.32, 2.02], [0.99, 3.49, 1.39], [3.8, 4.15, 0.76], [8.78, 6.26, 1.6], [4.9, 6.24, 4.59], [1.63, 6.31, 7.69], [0.21, 0.56, 5.75], [6.7, 7.43, 7.01], [7.44, 2.46, 8.42], [1.98, 5.36, 2.82], [8.1, 3.3, 5.91], [2.43, 3.88, 8.67], [7.68, 5.89, 4.58], [6.81, 0.38, 2.63], [5.59, 4.13, 5.82], [2.63, 8.38, 9.53]], "Si": [[7.78, 2.29, 9.99], [5.75, 6.71, 1.23], [0.32, 2.32, 0.45], [3.7, 4.54, 9.45]], "Ti": [[3.92, 8.81, 4.51], [2.56, 7.14, 0.55], [8.34, 7.16, 3.13], [7.31, 9.5, 1.27], [9.09, 4.56, 4.92], [7.14, 9.16, 6.17], [6.34, 3.56, 7.47], [2.67, 3.85, 2.24], [1.51, 6.96, 4.55], [0.52, 9.5, 1.68], [9.49, 9.88, 4.4], [3.36, 2.2, 7.83], [7.05, 1.48, 4.04], [9.48, 2.12, 6.57], [10.24, 7.19, 7.33], [3.76, 1.4, 3.81], [1.73, 10.13, 9.26], [8.79, 9.81, 8.84], [4.05, 0.31, 1.09], [0.18, 2.52, 3.25], [7.55, 7.01, 8.73], [6.21, 6.01, 5.92], [3.97, 4.75, 5.09], [1.62, 9.69, 6.24], [0.27, 5.75, 1.76], [5.71, 3.55, 2.04], [5.23, 10.25, 8.61], [1.46, 4.46, 6.98], [3.39, 7.27, 7.77]]}}, "density": {"method": "The volume that VASP's r²SCAN+rVV10 gave after the learned potential's quench.", "known_error": "It was 4% from the measured density (root mean square) in 45 oxide glasses and dense films.", "g_per_cm3": 3.92}, "thermal_conductivity": {"method": "Calculated by the harmonic theory of Allen and Feldman, in r²SCAN+rVV10 without spin, by our plane-wave PAW DFT code. That relaxed the cell's atoms again at its volume, to 0.003 eV/Å, and found its force constants by perturbation theory, at 500 eV and Γ. They were interpolated to 4×4×4 wavevectors, with the long-ranged forces of the Born charges. A mode's diffusivity sums its couplings to the others by the heat flux, and we gave that sum's delta function a Gaussian's standard deviation of 1.3 meV, which is four spacings of the lower half of the modes. The modes have Bose–Einstein statistics, and the structure is frozen at every temperature. Anharmonicity, the long free paths of sound waves, any electrons' heat and a film's interfaces are left out.", "known_error": "It usually reads low, and it failed its check on films. For about 55 bulk oxide glasses at room temperature, it gave a median 0.8 of the measured value, and 0.65 to 1.1 for eight in ten. About a quarter of those were measured as diffusivities, which we multiplied by our own heat capacities. For 19 oxide and nitride films the median was 0.8 too, but that range was 0.5 to 1.6, and it predicted the changes between one laboratory's films no better than assuming none. In–Zn and In–Ga–Zn oxides read 0.45 to 0.75, and no oxide of Hf or Zr could be checked. Other temperatures are nearly unchecked, and the cold values can be much lower still, as Si₃N₄'s was at 100 K.", "cautions": ["Some of these results are doubtful; see the notes after them."], "at_300_k_w_per_m_k": 1.29, "along_x_y_and_z_at_300_k_w_per_m_k": [1.36, 1.23, 1.27], "by_temperature_w_per_m_k": {"100 K": 0.583, "150 K": 0.854, "200 K": 1.05, "250 K": 1.19, "300 K": 1.29, "400 K": 1.41, "500 K": 1.48, "600 K": 1.52}, "notes_on_the_results": {"cautions": ["In this cell, some interpolated modes away from Γ are imaginary, and are left out.", "In this cell, halving or doubling the Gaussian changes the value at 100 K by 10%."]}}, "dielectric_response": {"method": "Perturbation theory in r²SCAN+rVV10 by our DFT code, on a shifted 2×2×2 mesh, with the ions' part from the harmonic modes at Γ. One soft mode can dominate that part in a cell.", "known_error": "These weren't themselves checked against measurements. In 356 oxide cells both constants were a median 2% above those of a method in VASP, whose static constant erred by about 25% against measured oxides. That one was 1.6 to 1.8 times too high for five of nine films with much La or Zr, and only 0.4 to 0.6 of the four highest measured constants, those of Nb₂O₅, SrTa₂O₆, LaLuO₃ and a bismuth borate.", "electronic_dielectric_constant": 5.41, "static_dielectric_constant": 33.0, "mean_born_charges_e": {"O": -2.56, "Si": 4.19, "Ti": 5.24}}, "run_times": ["r²SCAN+rVV10 relaxation, perturbation theory with a field and Allen–Feldman sums in our DFT code (99 atoms): 455 s on 16 vCPUs (AMD EPYC)."]}